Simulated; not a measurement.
{"formula": "Dy3AlC", "space_group": "Pm-3m", "property": "orbital make-up of the electronic states", "method": {"name": "r²SCAN, with Löwdin's projections of the states", "program": "our DFT code", "known_error": "In our tests on 61 crystals, our DFT code and VASP agreed within 0.05 eV on a centre and 1 point on a share nine times in ten, but another choice of orbitals often changes a share by 10 to 60% of itself, and typically moves a centre by 0.1 eV, or by 0.3 for an early metal's d and 0.7 for a metal's p."}, "notes": ["Our DFT code projects the states on free atoms' orbitals, made orthogonal by Löwdin's method, and our own script averages over energy, so counts and shares are approximate.", "A shell's centre is the mean energy of the middle 80% of its filled states, over all its element's atoms, and its marks are the means around their 10% and 90% points. Its count includes its share of the bonds, so a formally empty shell has one too.", "Energies are from the Fermi level, and states are counted down to −17 eV. A shell may have gaps between its marks, so its centre is a mean and needn't be a level. Weight in a distant band can pull a mark far out, and the centre too.", "Densities of states are of both spins, and are converged to about 5%, except beside narrow peaks and in dips. Those at the Fermi level are averaged over about 0.1 eV, so beside a steep edge they take in its tail.", "The rest of the states lies in shells that aren't named, such as most elements' outer s, or in no orbital, as between the atoms. Most metals' empty p shells aren't projected on, so their neighbours' counts and shares take in part of that weight.", "The d shell of Dy is wide enough to take in part of the neighbours' states, so its weight in the filled states and at the Fermi level can be too high.", "The remaining notes are on the crystal's structure and ground state.", "Dy is calculated as trivalent, with its 4f electrons held in the core, so their moment and levels are left out. Its PAW file is pslibrary's, regenerated with an added f projector that was set by agreement with VASP."], "caution": "The crystal's structure or ground state is in some doubt; see the notes after the results.", "values": {"filled_shells": {"Dy 5d": {"electrons_per_atom": 1.9, "centre_eV": -1.71, "lower_mark_eV": null, "upper_mark_eV": -0.4}, "Al 3p": {"electrons_per_atom": 2.6, "centre_eV": -0.98, "lower_mark_eV": -2.6, "upper_mark_eV": -0.4}, "C 2p": {"electrons_per_atom": 3.3, "centre_eV": -1.83, "lower_mark_eV": -3.2, "upper_mark_eV": -0.7}}, "states_at_the_fermi_level_per_eV_per_atom": 0.12, "mean_states_per_eV_per_atom_in_ranges_from_the_fermi_level": {"−1.5 to 0 eV": 0.97, "−0.3 to 0 eV": 0.2, "0 to 0.3 eV": 0.15, "0 to 1.5 eV": 0.33}, "shares_at_the_fermi_level_percent": {"Dy 5d": 71, "Al 3p": 17, "C 2p": 9, "the rest": 3}, "states_at_the_fermi_level_per_eV_per_atom_of_its_element": {"Dy 5d": 0.14, "Al 3p": 0.099, "C 2p": 0.052}}, "structure": {"cell": {"a": 4.871}, "sites": [["Dy", "3c", 0, 0.5, 0.5], ["Al", "1a", 0, 0, 0], ["C", "1b", 0.5, 0.5, 0.5]], "relaxed_in": "r²SCAN", "starting_structure": "a calculated one from the Materials Project"}, "ground_state": {"method": "r²SCAN", "program": "our DFT code", "energy_above_hull_meV_per_atom": 0, "magnetic_order_without_4f_moments": "none"}, "notes_on_the_results": {"notes": ["Part of Dy 5d lies far down, among the s bands, which pull its lower mark down to −6.0 eV, so that isn't given as a value.", "Within 1.5 eV of the Fermi level the density of states, per eV and atom and averaged over about 0.1 eV, is highest (1.73) at −0.50 eV. It stays above half of that from −1.28 to −0.33 eV. Within 1.5 eV of the Fermi level it is lowest (0.10) at −0.05 eV.", "The remaining notes are on the crystal's structure and ground state.", "The ground state's bands, in r²SCAN, touch or overlap only slightly, and that functional can close a real gap."]}, "run_times": {"this_property": ["Our DFT code, r²SCAN single point with density of states (5 atoms, 7×7×7 k-mesh, 14×14×14 k-mesh for the density of states): 13 s on 4 vCPUs (AMD EPYC)."]}}